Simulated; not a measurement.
{"formula": "MnV2O5", "space_group": "Cmcm", "property": "band gap and magnetic moments under pressure", "method": {"name": "r²SCAN+U (U = 1.7 eV on Mn and 1 eV on V), from cells of slightly less and more volume with the shape and atoms relaxed, at 0 K", "program": "dft", "known_error": "In our tests of r²SCAN on nine mostly stiff crystals without moments, the gap's dE/d ln V was on average 1.0 eV from the measured one and its dE/dP 7 meV per GPa, though a soft crystal's error per GPa can be many times that, and those tests say nothing of a magnet's slopes."}, "notes": ["The remaining notes are on the crystal's structure and ground state.", "In our tests on oxides, the gap in r²SCAN with a U missed measured ones by 0.5 eV on average, and was about as often too wide as too narrow.", "r²SCAN+U can choose the wrong magnetic order, or give one to a crystal that really has none."], "values": {"gap_slope_with_pressure_meV_per_GPa": -13.2, "gap_slope_with_log_volume_eV": 2.18, "least_direct_gap_slope_with_log_volume_eV": 2.25, "log_moment_slope_with_log_volume": 0.21, "hydrostatic_bulk_modulus_GPa": 165}, "structure": {"cell": {"a": 3.771, "b": 9.567, "c": 10.141}, "sites": [["Mn", "4c", 0, 0.1856, 0.25], ["V", "8f", 0, 0.1395, 0.5698], ["O", "4c", 0, 0.7813, 0.25], ["O", "8f", 0, 0.0354, 0.1117], ["O", "8f", 0, 0.3055, 0.0594]], "relaxed_in": "r²SCAN+U (U = 1.7 eV on Mn and 1 eV on V)", "starting_structure": "a calculated one from the Alexandria database"}, "ground_state": {"method": "r²SCAN+U", "program": "dft", "energy_above_hull_meV_per_atom": 24, "band_gap_eV": 1.05, "magnetic_order": "antiferromagnetic"}, "notes_on_the_results": {"notes": ["With 2% less and more volume (steps of 0.02 in ln V), and the shape and atoms relaxed, in the same magnetic order, the pressure changes by +3.47 and −3.14 GPa, which is a bulk modulus of 165 GPa. Each 1% of volume changes a by 0.28%, b by 0.31% and c by 0.41%.", "The r²SCAN+U gap changes by −42 meV when squeezed and by +46 meV when stretched, so dE/d ln V is 2.18 eV and dE/dP is −13.2 meV per GPa.", "The least direct gap changes by −43 meV when squeezed and by +47 meV when stretched, so its dE/d ln V is 2.25 eV and its dE/dP is −13.6 meV per GPa.", "The integral of the spin density's size, which is 0.92 μB per atom, changes by −0.42% when squeezed and by +0.41% when stretched, so d ln m/d ln V is 0.21."]}, "run_times": {"this_property": ["r²SCAN+U relaxation in a fixed cell, 7 runs (32 atoms, 108 k-points, spin-polarised): from 54 s (2 steps) to 2.5 min (6 steps) on 16 vCPUs (AMD EPYC), summing to 11 min.", "r²SCAN+U single point with band energies, 3 runs (32 atoms, 108 k-points, spin-polarised): from 38 s (bands at 37 k-points) to 44 s (bands at 79 k-points) on 16 vCPUs (AMD EPYC), summing to 2.0 min.", "Together these used 3.6 vCPU-hours."]}}